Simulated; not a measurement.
{"series": "Er on C's site in different crystals, at a charge of +3, as a scatterer of heat", "what_changes": "the host, in order of its own conductivity", "about": "These values are gathered from the members' own records, and the series may have further members that aren't given here. A pair of members is compared in the methods that have both. The methods disagree on it if two put it in opposite orders, each by more than any stated margin, and it's otherwise too close to tell if one is within that margin. Signs are counted likewise. A percentage is null where the mean size is within the margin. Agreement between methods doesn't show that they're right.", "quantities": [{"quantity": "the thermal resistivity that 1e20 defects per cm³ add at 300 K, in m K/kW", "methods_and_checks": ["Each value is from VASP's force constants in that method, our T-matrix for one defect, and phono3py's Boltzmann equation, with our own sum over the three lowest branches. HSE06 and PBEsol take part of their force constants from r²SCAN, so the three aren't independent. Scattering by free carriers is left out, and for dopants that give them the measured added resistivity is typically four times r²SCAN's. For other impurities r²SCAN's is typically off by a factor of 1.6, either way. Both missed our pass mark of 1.5. Defects nearly always lower the conductivity, so the tally of signs says little here."], "members": [{"member": "4H-SiC", "note": "It's at 2a (0, 0, 0.1874). In r²SCAN the guest has moved 1.0 Å off the site of the C that it replaces, so it isn't a plain substitution, and is more like an interstitial beside a vacancy.", "r²SCAN": 9.28, "HSE06": 8.97, "PBEsol": 9.99}, {"member": "3C-SiC", "note": "In r²SCAN the guest has moved 1.0 Å off the site of the C that it replaces, so it isn't a plain substitution, and is more like an interstitial beside a vacancy.", "r²SCAN": 7.55, "HSE06": 8.11, "PBEsol": 8.18}], "agreement": {"all methods": {"on_each_member's_sign": {"agree": 2, "disagree": 0}, "on_each_pair's_order": {"agree": 1, "disagree": 0}}, "HSE06 against r²SCAN": {"on_each_member's_sign": {"agree": 2, "disagree": 0}, "on_each_pair's_order": {"agree": 1, "disagree": 0}, "mean_difference": 0.125, "mean_absolute_difference_as_percent_of_the_mean_size": 5.2, "mean_absolute_difference_in_changes_between_members_as_percent_of_their_mean_size": 50.3}, "PBEsol against r²SCAN": {"on_each_member's_sign": {"agree": 2, "disagree": 0}, "on_each_pair's_order": {"agree": 1, "disagree": 0}, "mean_difference": 0.67, "mean_absolute_difference_as_percent_of_the_mean_size": 8.0, "mean_absolute_difference_in_changes_between_members_as_percent_of_their_mean_size": 4.6}}}, {"quantity": "the fall in the conductivity, as a mean over directions, at 300 K with 1e20 defects per cm³, in per cent", "methods_and_checks": ["Each value is from VASP's force constants in that method, our T-matrix for one defect, and phono3py's Boltzmann equation, with our own sum over the three lowest branches. HSE06 and PBEsol take part of their force constants from r²SCAN, so the three aren't independent. Scattering by free carriers is left out, and for dopants that give them the measured added resistivity is typically four times r²SCAN's. For other impurities r²SCAN's is typically off by a factor of 1.6, either way. Both missed our pass mark of 1.5. Defects nearly always lower the conductivity, so the tally of signs says little here."], "members": [{"member": "4H-SiC", "note": "It's at 2a (0, 0, 0.1874). In r²SCAN the guest has moved 1.0 Å off the site of the C that it replaces, so it isn't a plain substitution, and is more like an interstitial beside a vacancy.", "r²SCAN": 79.3, "HSE06": 80.3, "PBEsol": 80.6}, {"member": "3C-SiC", "note": "In r²SCAN the guest has moved 1.0 Å off the site of the C that it replaces, so it isn't a plain substitution, and is more like an interstitial beside a vacancy.", "r²SCAN": 78.3, "HSE06": 80.7, "PBEsol": 79.1}], "agreement": {"margin": 1.0, "all methods": {"on_each_member's_sign": {"agree": 2, "disagree": 0}, "on_each_pair's_order": {"agree": 0, "disagree": 0, "too_close_to_tell": 1}}, "HSE06 against r²SCAN": {"on_each_member's_sign": {"agree": 2, "disagree": 0}, "on_each_pair's_order": {"agree": 0, "disagree": 0, "too_close_to_tell": 1}, "mean_difference": 1.7, "mean_absolute_difference_as_percent_of_the_mean_size": 2.2, "mean_absolute_difference_in_changes_between_members_as_percent_of_their_mean_size": null}, "PBEsol against r²SCAN": {"on_each_member's_sign": {"agree": 2, "disagree": 0}, "on_each_pair's_order": {"agree": 0, "disagree": 0, "too_close_to_tell": 1}, "mean_difference": 1.05, "mean_absolute_difference_as_percent_of_the_mean_size": 1.3, "mean_absolute_difference_in_changes_between_members_as_percent_of_their_mean_size": null}}}, {"quantity": "the guest's mean stiffness against being moved alone, as a change in per cent from that of the atom that it replaces", "methods_and_checks": ["Each value is from VASP's force constants in that method, our T-matrix for one defect, and phono3py's Boltzmann equation, with our own sum over the three lowest branches. HSE06 and PBEsol take part of their force constants from r²SCAN, so the three aren't independent. Scattering by free carriers is left out, and for dopants that give them the measured added resistivity is typically four times r²SCAN's. For other impurities r²SCAN's is typically off by a factor of 1.6, either way. Both missed our pass mark of 1.5."], "members": [{"member": "4H-SiC", "note": "It's at 2a (0, 0, 0.1874). In r²SCAN the guest has moved 1.0 Å off the site of the C that it replaces, so it isn't a plain substitution, and is more like an interstitial beside a vacancy.", "r²SCAN": -12.0, "HSE06": -12.0, "PBEsol": -17.0}, {"member": "3C-SiC", "note": "In r²SCAN the guest has moved 1.0 Å off the site of the C that it replaces, so it isn't a plain substitution, and is more like an interstitial beside a vacancy.", "r²SCAN": -25.0, "HSE06": -24.0, "PBEsol": -26.0}], "agreement": {"margin": 2.0, "all methods": {"on_each_member's_sign": {"agree": 2, "disagree": 0}, "on_each_pair's_order": {"agree": 1, "disagree": 0}}, "HSE06 against r²SCAN": {"on_each_member's_sign": {"agree": 2, "disagree": 0}, "on_each_pair's_order": {"agree": 1, "disagree": 0}, "mean_difference": 0.5, "mean_absolute_difference_as_percent_of_the_mean_size": 2.7, "mean_absolute_difference_in_changes_between_members_as_percent_of_their_mean_size": 7.7}, "PBEsol against r²SCAN": {"on_each_member's_sign": {"agree": 2, "disagree": 0}, "on_each_pair's_order": {"agree": 1, "disagree": 0}, "mean_difference": -3.0, "mean_absolute_difference_as_percent_of_the_mean_size": 16.2, "mean_absolute_difference_in_changes_between_members_as_percent_of_their_mean_size": 30.8}}}]}